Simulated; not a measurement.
{"formula": "CsIrTeO6", "space_group": "Imma", "property": "band gap", "method": {"name": "HSE06, without phonons or spin–orbit coupling", "program": "The DFT code (and the DFT code for the ground state's spin–orbit coupling)", "known_error": "In our one test on a magnet of a 4d or 5d metal HSE06's gap was about 2 eV wider than the measured one, and in 44 magnetic insulators of 3d metals it missed by 0.7 eV on average."}, "notes": ["Whether the gap is direct is judged in the zone of the magnetic cell, which is twice as large as the crystal's primitive cell and folds its bands.", "Spin–orbit coupling, which is left out, may change this gap.", "An atomic sphere holds only a third to three quarters of a 4d or 5d ion's spin.", "The remaining notes are on the crystal's structure and ground state.", "The magnetic orders were compared without spin–orbit coupling, which is strong on Ir, and can change which is lowest.", "r²SCAN can choose the wrong magnetic order, or give one to a crystal that really has none."], "caution": "Some of these results are doubtful; see the notes after them.", "values": {"band_gap_eV": 1.28, "gap_type": "indirect", "least_direct_gap_eV": 1.36, "band_gap_with_spin_orbit_eV": null, "sizes_of_the_largest_moments_within_atomic_spheres_μB": {"Ir": 0.8}}, "structure": {"cell": {"a": 7.121, "b": 7.274, "c": 10.141}, "sites": [["Cs", "4e", 0, 0.25, 0.6238], ["Ir", "4c", 0.25, 0.25, 0.25], ["Te", "4a", 0, 0, 0], ["O", "4e", 0, 0.25, 0.3165], ["O", "4e", 0, 0.25, 0.9309], ["O", "16j", 0.1975, 0.0496, 0.1244]], "relaxed_in": "r²SCAN", "starting_structure": "a calculated one from the Alexandria database"}, "ground_state": {"method": "r²SCAN", "program": "The DFT code, and the DFT code for spin–orbit coupling, in r²SCAN's locally collinear form", "energy_above_hull_meV_per_atom": 3, "band_gap_eV": 0.17, "band_gap_with_spin_orbit_eV": 0.21, "magnetic_order": "antiferromagnetic"}, "notes_on_the_results": {"notes": ["HSE06 can hold up moments and open a false gap in a compound of a 4d or 5d metal that is really a metal, as many ruthenates and molybdates are.", "HSE06 with spin–orbit coupling isn't set up here for magnets. The change that the coupling makes in r²SCAN would leave a gap of 1.30 eV, but what it does to this partly filled shell there needn't hold in HSE06.", "The remaining notes are on the crystal's structure and ground state.", "By the formula's charges, its Ir has four 5d electrons, and in an octahedron spin–orbit coupling usually leaves such an ion with no moment (J = 0). So the real crystal may well have no moments on Ir, and no order of them. In our tests K₂OsBr₆ and Ba₂YIrO₆ kept their moments even with the coupling, though both are really non-magnetic (Warzanowski et al., doi:10.1103/PhysRevB.108.125120, 2023; and Hammerath et al., arXiv:1707.06027, 2017).", "The two runs' gaps are 0.21 eV with the coupling and 0.19 eV without it. The gap with the coupling is given as it stands, so its difference from the ground state's own gap includes the change of PAW data.", "With spin–orbit coupling, Ir's spin density can point many ways within each atom, and r²SCAN has no unique form for that. The run with it takes the locally collinear form, which follows the spin's direction at each point. The gap and Ir's spin can depend strongly on that choice, and on the code. The projected form, which is the DFT code's default and takes only the spin along one axis, tends to give narrower gaps, and the multicollinear form wider ones. None is known to be the most accurate."]}, "run_times": {"this_property": ["HSE06 single point with band energies, 2 runs (36 atoms, 18 k-points, spin-polarised): 74 s (bands at 8 k-points) and 81 s (bands at 7 k-points) on 32 vCPUs (Intel Xeon)."]}}